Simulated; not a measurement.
{"material": "amorphous Y₀.₇La₀.₃O₁.₅ on 4H-SiC", "family": "amorphous insulators on GaN and silicon carbide", "design": {"channel": "4H-SiC", "host": "Y", "guest": "La", "share": 0.3, "nitrogen": 0}, "what": "one cell of amorphous Y₀.₇La₀.₃O₁.₅", "formula": "La12Y28O60", "method": "Quenched from the melt with the learned potential PET-MAD, which also gave the vibrations, and relaxed with its cell in r²SCAN (our DFT code). The gap with vibrations is from one snapshot, so its difference from the gap at rest is noisy. A gap is at Γ. It passes over one filled level for every 20 anions, and up to as many empty ones that are spread over fewer than ten atoms. The optical permittivity is from r²SCAN in VASP.", "check_against_measurements": {"summary": "Barriers for holes were compared with 18 photoemission values from three groups, mostly of simple oxides on GaN. A change of insulator within one group's values was 0.63 eV off, against 1.03 eV for predicting no change, but among the metal oxides alone it was hardly better than predicting no change. Barriers for electrons failed the same check (1.6 eV off, no better than no change), and oxynitrides, the interface's own dipole and the other properties are unchecked.", "properties": {"barrier for holes": {"bar": "missed, with an error in a change of 0.63 eV, where 0.5 was allowed and predicting no change gives 1.03", "least_change_taken_as_resolved": "0.65 eV"}}, "failed": {"barrier for electrons": "an error in a change of 1.63 eV, against a bar of 0.50 and 1.60 for predicting no change"}}, "known_limit": "Against 12 measured cases on GaN and SiC, ten of this method's conduction edges were within about 0.8 eV, as often high as low. MgO's was about 3 eV too low, and that of an oxide of Al and Ti 1.5 eV too high. So a change in the barrier for electrons between insulators was no better than predicting none.", "caveats": ["By our own rule, a cell is partly crystallised if its cations' strongest Bragg peak is over half a perfect crystal's. Glassy ones have 0.15 to 0.4 of it, and some lie between.", "The hybrid's gaps of these glasses can miss those of real films by about 2 eV either way. Silica's is 9.9 eV against a measured 8.9 (Afanas'ev and Stesmans, 2000), and MgO's barriers on GaN are 2.3 eV for holes and 0.1 for electrons, against a measured 1.2 and 2.8 (Supardan and colleagues, 2019)."], "quench_ps": 13.8, "partly_crystallised": false, "density_g_cm3": 5.138, "optical_permittivity_zz": 3.723, "gap_ev": {"r2scan": 3.925, "hse06": 4.92, "dielectric_dependent_pbe0": 5.819, "dielectric_dependent_pbe0_with_vibrations": 5.619}, "cations": {"La": {"anions_around": 6.083, "median_bond_angstrom": 2.451}, "Y": {"anions_around": 5.964, "median_bond_angstrom": 2.273}}, "largest_force_left_ev_angstrom": 0.028, "structure_from_learned_potential": {"lattice_angstrom": [[11.802, 0.0, 0.0], [0.0, 11.802, 0.0], [0.0, 0.0, 11.802]], "sites_fractional": [["La", 0.6204, 0.4702, 0.1643], ["O", 0.2234, 0.6045, 0.896], ["O", 0.183, 0.078, 0.0199], ["Y", 0.5263, 0.7043, 0.7238], ["La", 0.8107, 0.2591, 0.6534], ["Y", 0.6881, 0.7191, 0.4848], ["Y", 0.7123, 0.7408, 0.0008], ["Y", 0.0492, 0.4278, 0.774], ["O", 0.9775, 0.0093, 0.5093], ["O", 0.2009, 0.1296, 0.7872], ["O", 0.2383, 0.3742, 0.8002], ["Y", 0.8487, 0.6263, 0.7928], ["O", 0.7466, 0.0673, 0.6334], ["Y", 0.5504, 0.4024, 0.5325], ["O", 0.0779, 0.0473, 0.2849], ["Y", 0.599, 0.4389, 0.853], ["Y", 0.3274, 0.4374, 0.9568], ["O", 0.4326, 0.5233, 0.0924], ["La", 0.369, 0.2229, 0.7488], ["Y", 0.3733, 0.4125, 0.246], ["O", 0.0111, 0.28, 0.0416], ["O", 0.762, 0.8917, 0.4552], ["Y", 0.5394, 0.9471, 0.9398], ["O", 0.949, 0.0289, 0.9984], ["Y", 0.2671, 0.9741, 0.8817], ["La", 0.2053, 0.9325, 0.1622], ["O", 0.0085, 0.7786, 0.4497], ["O", 0.5809, 0.228, 0.4713], ["Y", 0.9501, 0.887, 0.8859], ["La", 0.693, 0.2137, 0.3146], ["La", 0.3791, 0.7129, 0.0114], ["O", 0.5505, 0.8441, 0.5881], ["Y", 0.4187, 0.1512, 0.3677], ["O", 0.8199, 0.6073, 0.3991], ["La", 0.1501, 0.2145, 0.18], ["La", 0.7902, 0.0374, 0.0918], ["O", 0.2857, 0.5333, 0.36], ["Y", 0.1674, 0.7356, 0.754], ["O", 0.9699, 0.0135, 0.7533], ["O", 0.3774, 0.3835, 0.5929], ["Y", 0.4313, 0.1705, 0.0721], ["O", 0.3072, 0.7835, 0.3918], ["O", 0.9597, 0.2677, 0.7798], ["O", 0.7384, 0.611, 0.1271], ["O", 0.2283, 0.7176, 0.1401], ["Y", 0.4311, 0.6372, 0.4206], ["Y", 0.9087, 0.4384, 0.3452], ["O", 0.3347, 0.086, 0.2136], ["O", 0.5195, 0.4748, 0.3537], ["O", 0.4466, 0.5498, 0.8243], ["O", 0.6441, 0.3602, 0.6939], ["O", 0.096, 0.2214, 0.5476], ["Y", 0.9633, 0.6343, 0.5565], ["O", 0.8929, 0.7263, 0.9583], ["O", 0.354, 0.9101, 0.0361], ["Y", 0.8592, 0.689, 0.2345], ["La", 0.1803, 0.3842, 0.4712], ["O", 0.2893, 0.2835, 0.3471], ["O", 0.3461, 0.6924, 0.6372], ["O", 0.7325, 0.9152, 0.9287], ["O", 0.9859, 0.7565, 0.7311], ["O", 0.4241, 0.0843, 0.8835], ["O", 0.4373, 0.8235, 0.8363], ["O", 0.8418, 0.0872, 0.2867], ["O", 0.0494, 0.3169, 0.3215], ["O", 0.7923, 0.7254, 0.6366], ["Y", 0.3131, 0.52, 0.6989], ["O", 0.8386, 0.2911, 0.4541], ["La", 0.3509, 0.8797, 0.5557], ["La", 0.149, 0.6825, 0.3311], ["O", 0.0489, 0.5296, 0.4313], ["Y", 0.98, 0.1687, 0.4074], ["O", 0.4587, 0.3182, 0.905], ["Y", 0.1043, 0.0604, 0.6423], ["O", 0.7691, 0.8574, 0.1873], ["O", 0.712, 0.4022, 0.9903], ["O", 0.2968, 0.3189, 0.0948], ["Y", 0.937, 0.9204, 0.3417], ["O", 0.0139, 0.798, 0.2106], ["O", 0.412, 0.0656, 0.5388], ["Y", 0.0436, 0.1572, 0.9065], ["O", 0.1329, 0.5648, 0.6598], ["O", 0.9006, 0.4916, 0.675], ["O", 0.5559, 0.5944, 0.5629], ["O", 0.2131, 0.9092, 0.6932], ["Y", 0.8872, 0.4154, 0.0544], ["O", 0.1307, 0.8336, 0.9188], ["O", 0.5112, 0.2711, 0.2155], ["La", 0.0719, 0.6575, 0.0297], ["O", 0.9685, 0.5436, 0.1795], ["O", 0.5872, 0.0544, 0.0871], ["Y", 0.8602, 0.9149, 0.6168], ["O", 0.9681, 0.5138, 0.9125], ["O", 0.5706, 0.0326, 0.3424], ["O", 0.5521, 0.8002, 0.0676], ["Y", 0.6092, 0.0148, 0.5252], ["O", 0.6685, 0.6329, 0.848], ["O", 0.7864, 0.3683, 0.2195], ["Y", 0.5878, 0.8822, 0.235], ["O", 0.5638, 0.7365, 0.3404]]}, "structure_after_r2scan": {"lattice_angstrom": [[11.966, 0.001, -0.302], [0.001, 11.87, 0.008], [-0.302, 0.008, 11.649]], "sites_fractional": [["La", 0.6292, 0.4827, 0.1804], ["O", 0.2258, 0.6026, 0.9049], ["O", 0.1729, 0.072, 0.0203], ["Y", 0.5191, 0.7067, 0.734], ["La", 0.8053, 0.2563, 0.6476], ["Y", 0.6852, 0.7017, 0.4901], ["Y", 0.7165, 0.7476, 0.0078], ["Y", 0.0481, 0.4336, 0.7764], ["O", 0.9792, 0.0006, 0.4896], ["O", 0.1931, 0.1268, 0.7872], ["O", 0.2377, 0.3763, 0.7961], ["Y", 0.8451, 0.6278, 0.7931], ["O", 0.7501, 0.0662, 0.6154], ["Y", 0.547, 0.4022, 0.5366], ["O", 0.0824, 0.0489, 0.2744], ["Y", 0.5984, 0.4402, 0.8556], ["Y", 0.3323, 0.4416, 0.9547], ["O", 0.4423, 0.5234, 0.0967], ["La", 0.359, 0.2216, 0.7502], ["Y", 0.3772, 0.4198, 0.2479], ["O", 0.0098, 0.2821, 0.0352], ["O", 0.7283, 0.8816, 0.4425], ["Y", 0.5264, 0.9463, 0.9586], ["O", 0.9353, 0.0328, 0.9719], ["Y", 0.2626, 0.9753, 0.8865], ["La", 0.2164, 0.9314, 0.1698], ["O", 0.9742, 0.7665, 0.4211], ["O", 0.5837, 0.2333, 0.4711], ["Y", 0.9637, 0.883, 0.8729], ["La", 0.6902, 0.2069, 0.3122], ["La", 0.3836, 0.7124, 0.0274], ["O", 0.5388, 0.8421, 0.5971], ["Y", 0.4199, 0.1568, 0.37], ["O", 0.8098, 0.5906, 0.4035], ["La", 0.1569, 0.2176, 0.1759], ["La", 0.7856, 0.041, 0.0736], ["O", 0.287, 0.534, 0.3663], ["Y", 0.1788, 0.7295, 0.7605], ["O", 0.9658, 0.0021, 0.7324], ["O", 0.3784, 0.377, 0.5948], ["Y", 0.4367, 0.1829, 0.0724], ["O", 0.2964, 0.7892, 0.3949], ["O", 0.9646, 0.2698, 0.7654], ["O", 0.7456, 0.6185, 0.1378], ["O", 0.2347, 0.7057, 0.1474], ["Y", 0.4268, 0.6449, 0.4282], ["Y", 0.9077, 0.4319, 0.3533], ["O", 0.3345, 0.0967, 0.2103], ["O", 0.519, 0.4839, 0.3607], ["O", 0.4447, 0.5484, 0.8255], ["O", 0.6491, 0.3642, 0.6975], ["O", 0.1096, 0.2082, 0.5346], ["Y", 0.9675, 0.6335, 0.5605], ["O", 0.8896, 0.7362, 0.9494], ["O", 0.3554, 0.9099, 0.0461], ["Y", 0.8731, 0.6868, 0.2521], ["La", 0.1821, 0.3781, 0.4677], ["O", 0.2921, 0.2894, 0.3429], ["O", 0.3426, 0.6905, 0.6351], ["O", 0.7058, 0.9188, 0.9334], ["O", 0.9994, 0.7396, 0.7337], ["O", 0.4151, 0.0853, 0.8906], ["O", 0.4246, 0.8199, 0.8454], ["O", 0.8405, 0.0846, 0.2757], ["O", 0.0481, 0.315, 0.3163], ["O", 0.8016, 0.7342, 0.6342], ["Y", 0.3139, 0.516, 0.6924], ["O", 0.8457, 0.2825, 0.453], ["La", 0.3463, 0.8836, 0.5633], ["La", 0.1481, 0.675, 0.3302], ["O", 0.0496, 0.527, 0.4349], ["Y", 0.9821, 0.1653, 0.3962], ["O", 0.4604, 0.3184, 0.9075], ["Y", 0.1019, 0.0544, 0.6359], ["O", 0.7907, 0.8566, 0.1879], ["O", 0.7143, 0.4133, 0.9945], ["O", 0.2979, 0.3258, 0.0918], ["Y", 0.9481, 0.9246, 0.3098], ["O", 0.0286, 0.7965, 0.197], ["O", 0.4127, 0.0681, 0.5423], ["Y", 0.0403, 0.1591, 0.902], ["O", 0.136, 0.5622, 0.6609], ["O", 0.9022, 0.4984, 0.6716], ["O", 0.5526, 0.5943, 0.5739], ["O", 0.2098, 0.9069, 0.6953], ["Y", 0.8886, 0.418, 0.0595], ["O", 0.1356, 0.8319, 0.9219], ["O", 0.5117, 0.2798, 0.2222], ["La", 0.0717, 0.6604, 0.0313], ["O", 0.9736, 0.546, 0.1857], ["O", 0.5921, 0.0736, 0.09], ["Y", 0.8564, 0.9165, 0.59], ["O", 0.9649, 0.5159, 0.9155], ["O", 0.5632, 0.034, 0.345], ["O", 0.56, 0.8029, 0.0854], ["Y", 0.5992, 0.0082, 0.5293], ["O", 0.6679, 0.6374, 0.8494], ["O", 0.7865, 0.3656, 0.2216], ["Y", 0.619, 0.8797, 0.2612], ["O", 0.558, 0.7332, 0.3453]]}, "run_times": ["r²SCAN and HSE06 on the channel's crystal in our DFT code (8 atoms): 8 s on 16 vCPUs (Intel Xeon).", "melt, quench and vibrations of the glass with PET-MAD, 6 runs (100 atoms): 832 to 2,597 s each on 4 vCPUs (AMD EPYC, Intel Xeon).", "r²SCAN relaxation of the glass in our DFT code, 6 runs (100 atoms): 227 to 1,230 s each on 16 vCPUs (AMD EPYC, Intel Xeon).", "levels of the glass in our DFT code, once with HSE06 and twice with dielectric-dependent PBE0, 6 runs (100 atoms): 257 to 432 s each on 16 vCPUs (AMD EPYC, Intel Xeon).", "melt and quench of the insulator on the channel with PET-MAD, 10 runs (270 atoms): 1,008 to 3,319 s each on 16 vCPUs (AMD EPYC).", "r²SCAN relaxation of the stack in our DFT code, 10 runs (366 atoms): 170 to 353 s each on 16 vCPUs (AMD EPYC, Intel Xeon)."]}